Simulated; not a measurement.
{"property": "adsorption energy", "adsorbate": "Ti(OEt)4", "adsorbate_name": "tetraethoxotitanium", "adsorbate_formula": "C8H20O4Ti", "surface": "bare Cu(111)", "series": ["Adsorption of compounds of Ti on bare Cu(111), changing the ligands", "Adsorption of the compounds M(OEt)4 on bare Cu(111), changing the central atom M", "Adsorption of Ti(OEt)4 on the metals, nitrides and oxides that meet in selective deposition, changing the surface"], "definition": "The energy of the slab with one adsorbate, less those of the relaxed clean slab and the free adsorbate, so that a negative one means binding. It has no zero-point, thermal or spin–orbit term.", "method": "Plane-wave PAW DFT, with a dipole correction and Gaussian smearing of 0.2 eV, extrapolated to none. r²SCAN+rVV10 relaxed the slabs at a cutoff of 570 eV with a shifted 2×2 mesh, and their energies are single points with a shifted 3×3 mesh. rev-vdW-DF2 and vdW-DF2 each relaxed the lowest structure and its references again, with no search of its own (so a looser form may be lower in it) and with the slab scaled to its own lattice, at 510 eV (570 for vdW-DF2). The free adsorbate is in a box, at Γ with 0.01 eV of smearing, relaxed from a conformer that the learned potential OrbMol chose. The DFT code's cutoffs are the middle of a smooth edge, and its single points have its search for lower electronic states. The slab's runs have no spin, and that with the adsorbate was tested for a magnetic state.", "slab": "The slab was cut from the bulk crystal, with 4 atomic layers. The lowest 2 are held at the bulk's places. Its pattern was then repeated in a wider cell. Its cell has 108 Cu, and one adsorbate on one side, which is 0.67 per nm².", "search": "The learned potential PET-MAD with D3 and another learned potential proposed poses from 240 starts and 48 further moves. DFT took a few steps in 10 trials, and went on to relax 4. The search was for the whole molecule, and didn't look for its reactions, whose products may lie much lower. Starts were put in contact, so a barrier may lie between the gas and a structure here.", "known_errors": "Against 16 measured energies of NH₃ and small organic molecules on Cu, Ag, Au and Pt, r²SCAN+rVV10 failed our check. It missed them by 0.22 eV on average (31% of their mean), always binding too strongly, and changes between like cases by 0.22 eV (42%). The other methods' errors in the energies were 11% in rev-vdW-DF2, 34% in vdW-DF2 and 55% in RPBE (4 cases). None of those adsorbates had Ti. Against the RPA on its own structures, on Cu, Ru, Mo and TiN, r²SCAN+rVV10 bound molecules more strongly by 0.42 eV on average (44%, in 38 cases), and atoms and radicals by 0.45 eV (12%, in 17). rev-vdW-DF2 did so by 21% and 13%. In 70 random cases, two searches that were at least as thorough as this one differed by over 0.05 eV in five (by up to 1.2 eV, or about 50%), and in a sixth only one of them found a minimum with the molecule whole. So a lower structure is missed in a few per cent or more. In 25 cases, 1.3 to 2 times the area moved the energy by 0.02 eV on average (1%), and 0.19 at most. On ten metallic faces two more held layers moved CO's and O's energies by 0.06 eV on average (2%), and by 0.13 at most.", "notes": ["The energies count from a single molecule, but its vapour can be largely dimers or larger clusters, from which it would bind less strongly.", "Relaxed again without the slab, the molecule ended 0.02 eV below its first form in r²SCAN+rVV10, and the energies count from that lower one, which needn't be the lower in the other functionals."], "adsorption_energy_eV": {"r²SCAN+rVV10": -1.62, "rev-vdW-DF2": -1.15, "vdW-DF2": -0.9}, "agreement": "The 3 functionals agree on the sign. They span 0.72 eV, or 44% of r²SCAN+rVV10's value.", "log10_of_the_desorption_rate_per_s": {"about": "Only an estimate, which takes the binding energy for the barrier. Its prefactor of 1e16 per second is assumed, and could be off by two or three powers of ten. Each 0.1 eV of error in the energy is about another, and r²SCAN+rVV10 mostly binds too strongly, so the true rate is probably higher, and may lie outside the range. A reaction may come first.", "150 °C": {"r²SCAN+rVV10": -3, "range_over_the_functionals": [-3, 5]}, "300 °C": {"r²SCAN+rVV10": 2, "range_over_the_functionals": [2, 8]}}, "in_r²SCAN+rVV10": {"geometry": {"about": "A bond here is a distance within 0.4 Å of the sum of two covalent radii, or 0.3 Å with H.", "binding": "3 of its O are each bonded to 1 Cu of the surface.", "bonds_to_the_surface": {"adsorbate O (which had bonds to 1 C and 1 Ti) to surface Cu": {"ang": [2.18, 2.18, 2.18], "bond_index_ICOBI": [0.09, 0.09, 0.09]}}, "height_of_its_lowest_O_over_the_outermost_Cu_ang": 2.27, "its_most_changed_bonds_free_and_adsorbed_ang": {"Ti–O": [[1.8, 1.837], [1.802, 1.838], [1.8, 1.767], [1.812, 1.838]], "C–O": [[1.401, 1.431], [1.403, 1.431], [1.405, 1.431], [1.402, 1.406]]}, "largest_move_in_the_slab_but_for_H_ang": {"Cu": 0.12}, "shortest_distance_to_its_periodic_images_ang": 5.46}, "parts_of_the_energy_eV": {"straining_the_slab": 0.14, "straining_the_adsorbate": 0.24, "between_its_periodic_images_without_the_slab": 0.01, "joining_the_two_in_those_shapes": -2.01}, "rVV10's_term_within_the_whole_eV": -0.9, "bader_charges_e": {"net_on_the_adsorbate's_atoms": -0.09, "at_its_closest_bonds_before_and_after": {"adsorbate O (which had bonds to 1 C and 1 Ti)": [-1.17, -1.17], "surface Cu": [-0.03, 0.1]}}, "dipole_of_the_free_adsorbate_debye": 2.21, "work_function_clean_and_covered_eV": [4.94, 3.18], "d_band_centre_of_the_clean_site_from_the_fermi_level_eV": {"Cu": -2.6}, "other_relaxed_structures": [{"binding": "2 of its O are each bonded to 1 Cu of the surface; its Ti is bonded to 1 Cu of the surface.", "closest_bonds": ["adsorbate O (which had bonds to 1 C and 1 Ti) to surface Cu, 2.14 Å", "adsorbate O (which had bonds to 1 C and 1 Ti) to surface Cu, 2.14 Å"], "energy_from_the_same_zero_eV": -1.61}, {"binding": "2 of its O are each bonded to 1 Cu of the surface.", "closest_bonds": ["adsorbate O (which had bonds to 1 C and 1 Ti) to surface Cu, 2.14 Å", "adsorbate O (which had bonds to 1 C and 1 Ti) to surface Cu, 2.14 Å"], "energy_from_the_same_zero_eV": -1.56}], "structure": {"about": "In Å, from the slab's nearest atom, with z along the outward normal.", "cell_ang": [[13.081, 0.0, 0.0], [-6.541, 11.329, 0.0], [0.0, 0.0, 30.0]], "adsorbate": ["Ti 0.76 1.30 2.66", "C 4.33 0.26 3.36", "C 3.73 1.57 2.91", "O 2.53 1.34 2.16", "H 3.64 -0.28 4.01", "H 4.56 -0.37 2.49", "H 5.26 0.44 3.90", "H 3.49 2.22 3.76", "H 4.42 2.12 2.25", "C -1.99 3.80 3.37", "C -0.56 3.96 2.91", "O -0.15 2.81 2.16", "H -2.31 4.70 3.91", "H -2.09 2.94 4.03", "H -2.66 3.67 2.51", "H -0.46 4.84 2.25", "H 0.12 4.10 3.75", "C 0.61 -0.03 6.41", "C 0.82 1.36 5.83", "O 0.78 1.33 4.43", "H 1.38 -0.71 6.06", "H -0.36 -0.42 6.11", "H 0.65 0.01 7.50", "H 0.05 2.05 6.18", "H 1.79 1.76 6.14", "C -2.03 -1.03 3.39", "C -0.63 -1.35 2.92", "O -0.08 -0.26 2.17", "H -2.03 -0.15 4.04", "H -2.44 -1.87 3.95", "H -2.68 -0.83 2.54", "H 0.05 -1.56 3.75", "H -0.63 -2.22 2.26"], "nearest_atoms_of_the_slab": ["Cu 0.00 0.00 0.00", "Cu 0.00 2.58 0.00", "Cu 2.24 1.29 -0.01", "Cu 4.41 2.57 -0.15", "Cu 0.02 5.11 -0.15", "Cu 0.02 -2.53 -0.15", "Cu 4.41 0.01 -0.15", "Cu -2.20 3.82 -0.15", "Cu -2.20 -1.24 -0.15", "Cu -2.17 -3.75 -0.12", "Cu -4.36 0.03 -0.11", "Cu -2.17 6.33 -0.12", "Cu 6.56 1.29 -0.12", "Cu -4.36 2.55 -0.11", "Cu 4.38 -2.50 -0.11", "Cu 6.57 -1.23 -0.11", "Cu 2.22 -1.27 -0.13", "Cu 2.22 3.85 -0.13", "Cu -4.35 5.07 -0.11", "Cu -2.21 1.29 -0.14", "Cu -4.35 -2.49 -0.11", "Cu 6.57 3.81 -0.11", "Cu 0.02 7.59 -0.11", "Cu 0.01 -5.01 -0.11", "Cu 4.38 5.08 -0.11", "Cu 2.20 6.34 -0.11"]}}, "as_the_other_functionals_relaxed_it": {"rev-vdW-DF2": {"lattice_longer_by_percent": 1.3, "bond_from_its_O_to_Cu_ang": 2.26}, "vdW-DF2": {"lattice_longer_by_percent": 5.4, "binding": "Its O is near enough to the surface's Cu for a long or partial bond.", "distance_from_its_O_to_Cu_ang": 2.52}}, "orbital_levels_from_the_vacuum_eV": {"about": "An empty level within 1.2 eV of the vacuum is left out.", "r²SCAN+rVV10": {"free_adsorbate": {"highest_filled": -6.18, "lowest_empty": -1.47}}}, "runs_below": "They are those on the slab with its adsorbate, and any that ran out of memory. The references' had like inputs, and are left out with their warnings. The first steps were stopped after six on purpose, which the DFT code can call a failure.", "run_times": ["relaxations with a learned potential, and not DFT (141 atoms): 55 s on one shared H100.", "search for poses with the learned potential PET-MAD-S 1.6.0 and D3 (141 atoms): 1,686 s on 16 vCPUs (Intel Xeon).", "run in the DFT code that needed more memory, 8 runs: 177 to 305 s each on 8 vCPUs (AMD EPYC).", "r²SCAN+rVV10 first steps from several poses in the DFT code, 3 runs (141 atoms): 1,232 to 2,324 s each on 16 vCPUs (AMD EPYC).", "r²SCAN+rVV10 relaxation, 4 runs (141 atoms): 113 to 1,740 s each on 16 vCPUs (AMD EPYC).", "run in the DFT code that needed more memory, 2 runs: 1,181 to 1,724 s each on 32 vCPUs (AMD EPYC).", "r²SCAN+rVV10 single point, 2 runs (141 atoms): 1,512 to 2,205 s each on 60 vCPUs (AMD EPYC, Intel Xeon).", "r²SCAN+rVV10 single point, 3 runs (141 atoms): 623 to 1,002 s each on 16 vCPUs (AMD EPYC).", "rev-vdW-DF2 relaxation (141 atoms): 946 s on 8 vCPUs (AMD EPYC).", "rev-vdW-DF2 single point (141 atoms): 117 s on 32 vCPUs (AMD EPYC).", "vdW-DF2 relaxation (141 atoms): 1,959 s on 16 vCPUs (AMD EPYC).", "vdW-DF2 single point (141 atoms): 153 s on 32 vCPUs (AMD EPYC)."]}